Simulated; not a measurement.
{"series": "added HX (6.1 per nm², or 3/2 for each (1×1) cell of the unreconstructed face), on bare InP(110)", "what_changes": "the halogen X", "about": "These values are gathered from the members' own records, and the series may have further members that aren't given here. A pair of members is compared in the methods that have both. The methods disagree on it if two put it in opposite orders, each by more than any stated margin, and it's otherwise too close to tell if one is within that margin. Signs are counted likewise. A percentage is null where the mean size is within the margin. Agreement between methods doesn't show that they're right.", "quantities": [{"quantity": "the mean energy of HX(g) → HX(surface, split or whole), in eV", "methods_and_checks": ["r²SCAN+rVV10, on the lowest structures that a search on learned potentials and DFT's relaxations found. A mean or a change counts from the starting surface. RPBE, rev-vdW-DF2 and HSE06 are single points on the r²SCAN+rVV10 structures and lattice, and of those only rev-vdW-DF2 has dispersion. The cell keeps the untreated lattice, so a modified layer can be strained. Energies have no zero-point, thermal or spin–orbit terms, and none is a barrier. Against measurements, r²SCAN+rVV10 overbound atoms on metals by a mean 12% of their bonds (28% for halogens), where RPBE erred by 5%, and its shifts of levels were off by 38%. Both missed our marks. No binding energy was checked on a semiconductor."], "members": [{"member": "F", "note": "The added atoms lie on the surface, and break none of its back bonds. Still whole: 3 of the 9 HF.", "r²SCAN+rVV10": -1.08, "RPBE": -0.58, "rev-vdW-DF2": -0.89, "HSE06": -0.8}, {"member": "Cl", "note": "Back bonds broken in the cell: 3. Added atoms that lie beneath a neighbour: 2. Atoms other than H, N, O, S and halogens that lie over 1.2 Å from the starting places that they best match: 1 In (up to 3.8 Å; 1 lifted by over 1.5 Å, and at most 3.6) and 1 P (up to 2.6 Å; 1 lifted by over 1.5 Å, and at most 2.3). Still whole: 0 of the 9 HCl.", "r²SCAN+rVV10": -1.33, "RPBE": -0.8, "rev-vdW-DF2": -1.17, "HSE06": -1.08}, {"member": "Br", "note": "Back bonds broken in the cell: 3. Added atoms that lie beneath a neighbour: 2. Atoms other than H, N, O, S and halogens that lie over 1.2 Å from the starting places that they best match: 1 In (up to 4.1 Å; 1 lifted by over 1.5 Å, and at most 3.9) and 1 P (up to 2.7 Å; 1 lifted by over 1.5 Å, and at most 2.5). Still whole: 0 of the 9 HBr.", "r²SCAN+rVV10": -1.51, "RPBE": -0.92, "rev-vdW-DF2": -1.34, "HSE06": -1.25}], "agreement": {"margin": 0.03, "all methods": {"on_each_member's_sign": {"agree": 3, "disagree": 0}, "on_each_pair's_order": {"agree": 3, "disagree": 0}}, "RPBE against r²SCAN+rVV10": {"on_each_member's_sign": {"agree": 3, "disagree": 0}, "on_each_pair's_order": {"agree": 3, "disagree": 0}, "mean_difference": 0.54, "mean_absolute_difference_as_percent_of_the_mean_size": 41.3, "mean_absolute_difference_in_changes_between_members_as_percent_of_their_mean_size": 20.9}, "rev-vdW-DF2 against r²SCAN+rVV10": {"on_each_member's_sign": {"agree": 3, "disagree": 0}, "on_each_pair's_order": {"agree": 3, "disagree": 0}, "mean_difference": 0.173, "mean_absolute_difference_as_percent_of_the_mean_size": 13.3, "mean_absolute_difference_in_changes_between_members_as_percent_of_their_mean_size": 7.0}, "HSE06 against r²SCAN+rVV10": {"on_each_member's_sign": {"agree": 3, "disagree": 0}, "on_each_pair's_order": {"agree": 3, "disagree": 0}, "mean_difference": 0.263, "mean_absolute_difference_as_percent_of_the_mean_size": 20.2, "mean_absolute_difference_in_changes_between_members_as_percent_of_their_mean_size": 7.0}}}, {"quantity": "the rise of the vacuum level over the slab's inside, in eV", "methods_and_checks": [{"for": ["F"], "about": "r²SCAN+rVV10, on the lowest structures that a search on learned potentials and DFT's relaxations found. A mean or a change counts from the starting surface. RPBE, rev-vdW-DF2 and HSE06 are single points on the r²SCAN+rVV10 structures and lattice, and of those only rev-vdW-DF2 has dispersion. The cell keeps the untreated lattice, so a modified layer can be strained. Energies have no zero-point, thermal or spin–orbit terms, and none is a barrier. Against measurements, r²SCAN+rVV10 overbound atoms on metals by a mean 12% of their bonds (28% for halogens), where RPBE erred by 5%, and its shifts of levels were off by 38%. Both missed our marks. No binding energy was checked on a semiconductor."}, {"for": ["Cl", "Br"], "about": "r²SCAN+rVV10, on the lowest structures that a search on learned potentials and DFT's relaxations found. A mean or a change counts from the starting surface. RPBE, rev-vdW-DF2 and HSE06 are single points on the r²SCAN+rVV10 structures and lattice, and of those only rev-vdW-DF2 has dispersion. The cell keeps the untreated lattice, so a modified layer can be strained. Energies have no zero-point, thermal or spin–orbit terms, and none is a barrier. Against measurements, r²SCAN+rVV10 overbound atoms on metals by a mean 12% of their bonds (28% for halogens), where RPBE erred by 5%, and its shifts of levels were off by 38%. Both missed our marks. No binding energy was checked on a semiconductor. A rebuilt layer's shift of levels depends on the structure that its search ended in, which all the methods share. In 76 such layers a second search moved it by a mean 22% (0.24 eV) in r²SCAN+rVV10, and by up to 2 eV, with a change of sign. It moved 78 plain overlayers' shifts by a mean 4%, and seven of those by 0.05 to 0.5 eV."}], "members": [{"member": "F", "r²SCAN+rVV10": 0.43, "RPBE": 0.48, "rev-vdW-DF2": 0.53, "HSE06": 0.51}, {"member": "Cl", "r²SCAN+rVV10": 1.59, "RPBE": 1.63, "rev-vdW-DF2": 1.58, "HSE06": 1.69}, {"member": "Br", "r²SCAN+rVV10": 1.53, "RPBE": 1.54, "rev-vdW-DF2": 1.48, "HSE06": 1.62}], "agreement": {"margin": 0.03, "all methods": {"on_each_member's_sign": {"agree": 3, "disagree": 0}, "on_each_pair's_order": {"agree": 3, "disagree": 0}}, "RPBE against r²SCAN+rVV10": {"on_each_member's_sign": {"agree": 3, "disagree": 0}, "on_each_pair's_order": {"agree": 3, "disagree": 0}, "mean_difference": 0.0333, "mean_absolute_difference_as_percent_of_the_mean_size": 2.8, "mean_absolute_difference_in_changes_between_members_as_percent_of_their_mean_size": 3.4}, "rev-vdW-DF2 against r²SCAN+rVV10": {"on_each_member's_sign": {"agree": 3, "disagree": 0}, "on_each_pair's_order": {"agree": 3, "disagree": 0}, "mean_difference": 0.0133, "mean_absolute_difference_as_percent_of_the_mean_size": 4.5, "mean_absolute_difference_in_changes_between_members_as_percent_of_their_mean_size": 12.9}, "HSE06 against r²SCAN+rVV10": {"on_each_member's_sign": {"agree": 3, "disagree": 0}, "on_each_pair's_order": {"agree": 3, "disagree": 0}, "mean_difference": 0.09, "mean_absolute_difference_as_percent_of_the_mean_size": 7.6, "mean_absolute_difference_in_changes_between_members_as_percent_of_their_mean_size": 1.7}}}, {"quantity": "the energy to take off InX₃(g), in eV", "methods_and_checks": ["r²SCAN+rVV10. Each value is one local removal from the lowest structure that a search found, with ligands from within 5 Å. What stays behind was only relaxed, so a value is an upper bound, and can jump by several eV between members with the atom that was within reach and how well its hole heals. All the methods share those structures, so their agreement doesn't make such a jump a trend in etching. None has been checked against a measurement. RPBE, rev-vdW-DF2 and HSE06 are single points on the r²SCAN+rVV10 structures and lattice, and of those only rev-vdW-DF2 has dispersion. The cell keeps the untreated lattice, so a modified layer can be strained. Energies have no zero-point, thermal or spin–orbit terms, and none is a barrier."], "members": [{"member": "F", "note": "Bonds cut: 3 In–P, 2 F–H and 3 In–F. It had 1 of its 3 ligands, and took 2 from other atoms.", "r²SCAN+rVV10": 4.84, "RPBE": 3.0, "rev-vdW-DF2": 4.13, "HSE06": 4.21}, {"member": "Cl", "note": "Bonds cut: 1 In–P. It had 3 of its 3 ligands already.", "r²SCAN+rVV10": 1.89, "RPBE": 0.63, "rev-vdW-DF2": 1.63, "HSE06": 1.2}, {"member": "Br", "note": "Bonds cut: 1 In–P. It had 3 of its 3 ligands already.", "r²SCAN+rVV10": 1.87, "RPBE": 0.45, "rev-vdW-DF2": 1.59, "HSE06": 1.1}], "agreement": {"margin": 0.03, "all methods": {"on_each_member's_sign": {"agree": 3, "disagree": 0}, "on_each_pair's_order": {"agree": 2, "disagree": 0, "too_close_to_tell": 1}}, "RPBE against r²SCAN+rVV10": {"on_each_member's_sign": {"agree": 3, "disagree": 0}, "on_each_pair's_order": {"agree": 2, "disagree": 0, "too_close_to_tell": 1}, "mean_difference": -1.51, "mean_absolute_difference_as_percent_of_the_mean_size": 52.6, "mean_absolute_difference_in_changes_between_members_as_percent_of_their_mean_size": 19.5}, "rev-vdW-DF2 against r²SCAN+rVV10": {"on_each_member's_sign": {"agree": 3, "disagree": 0}, "on_each_pair's_order": {"agree": 2, "disagree": 0, "too_close_to_tell": 1}, "mean_difference": -0.417, "mean_absolute_difference_as_percent_of_the_mean_size": 14.5, "mean_absolute_difference_in_changes_between_members_as_percent_of_their_mean_size": 15.2}, "HSE06 against r²SCAN+rVV10": {"on_each_member's_sign": {"agree": 3, "disagree": 0}, "on_each_pair's_order": {"agree": 2, "disagree": 0, "too_close_to_tell": 1}, "mean_difference": -0.697, "mean_absolute_difference_as_percent_of_the_mean_size": 24.3, "mean_absolute_difference_in_changes_between_members_as_percent_of_their_mean_size": 4.7}}}, {"quantity": "the energy to take off PX₃(g), in eV", "methods_and_checks": ["r²SCAN+rVV10. Each value is one local removal from the lowest structure that a search found, with ligands from within 5 Å. What stays behind was only relaxed, so a value is an upper bound, and can jump by several eV between members with the atom that was within reach and how well its hole heals. All the methods share those structures, so their agreement doesn't make such a jump a trend in etching. None has been checked against a measurement. RPBE, rev-vdW-DF2 and HSE06 are single points on the r²SCAN+rVV10 structures and lattice, and of those only rev-vdW-DF2 has dispersion. The cell keeps the untreated lattice, so a modified layer can be strained. Energies have no zero-point, thermal or spin–orbit terms, and none is a barrier."], "members": [{"member": "F", "note": "Bonds cut: 3 In–P, 1 P–H, 4 In–F and 1 F–H. It had none of its 3 ligands, and took 3 from other atoms.", "r²SCAN+rVV10": 2.55, "RPBE": 0.95, "rev-vdW-DF2": 1.73, "HSE06": 1.68}, {"member": "Cl", "note": "Bonds cut: 3 In–Cl, 3 In–P and 1 P–H. It had none of its 3 ligands, and took 3 from other atoms.", "r²SCAN+rVV10": 4.81, "RPBE": 2.3, "rev-vdW-DF2": 3.61, "HSE06": 3.89}, {"member": "Br", "note": "Bonds cut: 3 In–Br, 3 In–P and 1 P–H. It had none of its 3 ligands, and took 3 from other atoms.", "r²SCAN+rVV10": 5.03, "RPBE": 2.21, "rev-vdW-DF2": 3.77, "HSE06": 4.01}], "agreement": {"margin": 0.03, "all methods": {"on_each_member's_sign": {"agree": 3, "disagree": 0}, "on_each_pair's_order": {"agree": 2, "disagree": 1}}, "RPBE against r²SCAN+rVV10": {"on_each_member's_sign": {"agree": 3, "disagree": 0}, "on_each_pair's_order": {"agree": 2, "disagree": 1}, "mean_difference": -2.31, "mean_absolute_difference_as_percent_of_the_mean_size": 55.9, "mean_absolute_difference_in_changes_between_members_as_percent_of_their_mean_size": 49.2}, "rev-vdW-DF2 against r²SCAN+rVV10": {"on_each_member's_sign": {"agree": 3, "disagree": 0}, "on_each_pair's_order": {"agree": 3, "disagree": 0}, "mean_difference": -1.09, "mean_absolute_difference_as_percent_of_the_mean_size": 26.5, "mean_absolute_difference_in_changes_between_members_as_percent_of_their_mean_size": 17.7}, "HSE06 against r²SCAN+rVV10": {"on_each_member's_sign": {"agree": 3, "disagree": 0}, "on_each_pair's_order": {"agree": 3, "disagree": 0}, "mean_difference": -0.937, "mean_absolute_difference_as_percent_of_the_mean_size": 22.7, "mean_absolute_difference_in_changes_between_members_as_percent_of_their_mean_size": 6.0}}}]}